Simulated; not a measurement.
{"formula": "YAuSe2", "space_group": "Pc", "property": "relaxed structure and formation energy", "method": {"name": "r²SCAN", "program": "dft", "known_error": "On compounds other than oxides and halides in our tests, it missed measured formation enthalpies by 0.06 eV per atom and volumes by 1.6% on average. Its competing phases and elements may have used any of our builds. Put on one zero, their energies agreed within 0.13 meV per atom in nine of ten, but about one magnetic run in fifty ended in another state."}, "notes": ["A learned potential took the relaxation's first steps, and DFT finished it. No distortion of lower symmetry was looked for, except any that an order of spins or orbitals brings, so the crystal may be unstable against one.", "The values with spin–orbit coupling rest on a further run, with no atom moved. All the others leave it out.", "The hull is built from a list of measured and predicted phases of these elements, in the same method. Most of those were relaxed by a learned potential and then loosely by DFT, which in a few left the potential's cell as it was.", "In our tests the cohesive energies of 22 transition metals missed by 0.4 eV per atom on average, and a compound carries its elements' errors in proportion.", "A label such as Se1 counts that element's sites, in the structure's order.", "The formation energy is relative to hcp Y (ferromagnetic in r²SCAN, unlike the real metal; the moments lower that metal by about 40 meV per Y atom), fcc Au and trigonal Se."], "caution": "Some of these results are doubtful; see the notes after them.", "values": {"formation_energy_eV_per_atom": -1.303, "energy_above_hull_meV_per_atom": 104, "cohesive_energy_eV_per_atom": 4.45, "band_gap_eV": 0.77, "gap_is_direct": false, "least_direct_gap_eV": 1.05, "density_g_per_cm3": 7.8, "volume_Å3_per_atom": 23.62, "magnetic_order": "none", "formation_energy_with_spin_orbit_eV_per_atom": -1.297, "band_gap_with_spin_orbit_eV": 0.71, "least_direct_gap_with_spin_orbit_eV": 0.97, "dimensions_of_bonding": 3, "is_polar": true, "nearest_neighbours_Å": {"Au–Se": 2.5, "Y–Se": 2.9}, "neighbours": {"Y": "7 Se (6 at 2.90 to 3.01 and 1 at 3.95 Å), 2 Au at 3.10 and 3.11 Å and 4 Y (2 at 3.82 and 2 at 3.97 Å) [2 more Se at 4.66 to 4.67 Å]", "Au": "5 Se (2 at 2.50, 1 at 2.85 and 2 at 3.04 Å, the nearest two 176° apart) and 2 Y at 3.10 and 3.11 Å", "Se1": "4 Au (2 at 2.50 and 2 at 3.04 Å, the nearest two 100° apart) and 3 Y (2 at 3.01 and 1 at 3.95 Å)", "Se2": "1 Au at 2.85 Å and 4 Y (1 at 2.90, 1 at 2.91 and 2 at 2.95 Å)"}, "shortest_distances_of_other_pairs_Å": {"Au–Au": 3.82}, "lowest_mixture_of_other_formulas": [{"formula": "Y2Se3", "space_group": "Fddd", "share_of_atoms": 0.625, "formation_energy_eV_per_atom": -2.198, "structure_is_from": "the Materials Project"}, {"formula": "AuSe", "space_group": "C2/m", "share_of_atoms": 0.25, "formation_energy_eV_per_atom": -0.132, "structure_is_from": "the Materials Project"}, {"formula": "Au", "share_of_atoms": 0.125}], "energy_above_that_mixture_meV_per_atom": 104}, "structure": {"cell": {"a": 6.512, "b": 3.968, "c": 7.644, "beta": 106.91}, "sites": [["Y", "2a", 0, 0.0013, 0], ["Au", "2a", 0.3832, 0.4996, 0.5955], ["Se", "2a", 0.3682, 0.0952, 0.3416], ["Se", "2a", 0.8405, 0.4923, 0.7105]], "relaxed_in": "r²SCAN", "before_relaxation": {"source": "a calculated one from the Alexandria database", "space_group": "Pc", "cell": {"a": 6.558, "b": 3.985, "c": 7.669, "beta": 106.9}, "sites": [["Y", "2a", 0, 0.0013, 0], ["Au", "2a", 0.386, 0.4995, 0.5966], ["Se", "2a", 0.366, 0.0845, 0.3414], ["Se", "2a", 0.8404, 0.4935, 0.7103]]}}, "notes_on_the_results": {"notes": ["Through its 7 Se, Y shares faces with 2 Y, edges with 2 Y and 6 Au, and corners with 8 Y and 4 Au. Through its 5 Se, Au shares edges with 6 Y and 4 Au, and corners with 4 Y and 4 Au (Au–Se–Au 168°).", "Another structure of this formula, one built by analogy with a form of YAgSe₂, in space group Pnma, lies 47 meV per atom below the crystal. That structure has a formation energy of −1.350 eV per atom and 26.7 Å³ per atom, and is listed with 16 atoms in its primitive cell. On its own mesh of k-points, that structure's gap is 1.9 eV in r²SCAN.", "No moments survive from a start with parallel spins.", "The band gap is indirect, from a point near k = (0.29, 0, 0.33) to a point near k = (0.15, 0.5, 0.37). The least direct gap lies at a point near k = (0.41, 0.5, 0.34). Here k is in the reciprocal axes of the conventional cell.", "At its size, the gap in r²SCAN is typically 20 to 40% too narrow, by our tests, and can be under half the real one."]}, "run_times": {"relaxation_and_ground_state": ["The learned potential PET-MAD, first guess at the structure, which DFT may not use (8 atoms): 10 s on 4 vCPUs (AMD EPYC).", "r²SCAN single point, 4 runs (8 atoms): from 7 s (72 k-points) to 48 s (256 k-points) on 4 vCPUs, summing to 1.7 min.", "r²SCAN relaxation (8 atoms, 100 k-points, 6 steps): 10 s on 16 vCPUs (Intel Xeon).", "r²SCAN single point with band energies (8 atoms, 120 k-points, bands at 210 k-points): 28 s on 16 vCPUs (Intel Xeon).", "r²SCAN single point with band energies, 3 runs (8 atoms, 120 k-points): from 9 s (bands at 15 k-points) to 28 s (bands at 63 k-points) on 4 vCPUs (AMD EPYC), summing to 47 s.", "r²SCAN+SOC single point with band energies (8 atoms, 72 k-points, bands at 17 k-points): 31 s on 16 vCPUs (Intel Xeon).", "Together these used 29 vCPU-minutes."]}}